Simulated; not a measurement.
{"formula": "RbMnSe2", "space_group": "I-4m2", "property": "band gap", "method": {"name": "HSE06, without phonons or spin–orbit coupling", "program": "dft", "known_error": "In our tests HSE06 and r²SCAN disagreed on which magnets are half-metals, as on Co₂MnSi and Co₂FeSi, and we have no test of one spin's gap against measurement."}, "notes": ["HSE06 exaggerates a metal's splitting of the spins, and can make a half-metal of one that really has no such gap, or no moments.", "The calculation keeps the crystal's symmetry, so it could miss a gap that needs orbitals or charges to order, or atoms to pair.", "The remaining notes are on the crystal's structure and ground state.", "A real form can lie above another if it is made at high pressure or temperature. DFT can also misrank two forms, as r²SCAN puts rutile above anatase, and hcp Co above bcc.", "Without a U, r²SCAN+rVV10 can turn an insulating sulfide or selenide with moments into a metal, as r²SCAN did GaV₄S₈ in our tests, though most such metals had no gap in HSE06 either.", "r²SCAN+rVV10 can give a metal moments that are too large, or that the real one lacks, and can choose the wrong order."], "caution": "The crystal's structure or ground state is in some doubt; see the notes after the results.", "values": {"band_gap_eV": 0.0, "gap_of_one_spin_eV": 3.42}, "structure": {"cell": {"a": 3.929, "c": 14.347}, "sites": [["Rb", "2a", 0, 0, 0], ["Mn", "2c", 0, 0.5, 0.25], ["Se", "4e", 0, 0, 0.3516]], "relaxed_in": "r²SCAN+rVV10", "starting_structure": "a calculated one from the Materials Project"}, "ground_state": {"method": "r²SCAN+rVV10", "program": "dft", "energy_above_hull_meV_per_atom": 130, "band_gap_eV": 0.0, "magnetic_order": "ferromagnetic"}, "notes_on_the_results": {"notes": ["It is a half-metal in HSE06: the minority spin has a gap of 3.42 eV, with the Fermi level about 0.8 eV above the gap's lower edge.", "In r²SCAN+rVV10 it is a half-metal too.", "The remaining notes are on the crystal's structure and ground state.", "Another structure of this formula, one built by analogy with a form of RbFeSe₂, in space group C2/c, lies 46 meV per atom below the crystal.", "The Mn ions lie on a symmetry axis and, by a rough count from the net moment, may have their d level partly filled, and no run started from a Jahn–Teller distortion that alternates from ion to ion. So r²SCAN+rVV10 could have missed a gap that needs such a distortion, or an order of the orbitals or charges."]}, "run_times": {"this_property": ["HSE06 single point with band energies, 2 runs (4 atoms, 147 k-points, bands at 5 k-points, spin-polarised): 2.1 to 2.2 min each on 16 vCPUs (AMD EPYC).", "PBEsol+U single point, 2 runs (4 atoms, 25 k-points, spin-polarised): 6 to 7 s each on 4 vCPUs (AMD EPYC).", "PBEsol+U search for the lowest filling of the orbitals (4 atoms, 25 k-points, spin-polarised, light settings): 3 s on 4 vCPUs (AMD EPYC).", "Together these used 70 vCPU-minutes."]}}